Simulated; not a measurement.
{"formula": "Bi2O2Se", "space_group": "I4/mmm", "property": "relaxed structure and ground state", "method": {"name": "LDA", "program": "dft", "in_general": "The crystal is relaxed with density functional theory in a plane-wave PAW code, using LDA, the local density approximation, with spin. DFT starts from a learned potential's guess (PET-MAD or PET-OMat) where that lies near the starting structure, and from the starting structure too where the guess goes far. A few collinear magnetic orders are tried wherever a moment survives, and the relaxation keeps the starting symmetry unless such an order lowers it. All this is at 0 K, for perfectly ordered crystals, without zero-point energy, spin–orbit coupling, a Hubbard U or long-range dispersion forces.", "caveats": ["Spin–orbit coupling, which is left out, may narrow or close this gap. In our tests on 266 insulators with bismuth, pooled over methods from PBE and r²SCAN to hybrids and G₀W₀, it took 0.45 eV off the gap in the median, and up to 1.7.", "Its PAW files were made for PBE, and in tests two programs' LDA formation energies typically differed by 0.01 eV per atom, and by 0.02 in oxides."]}, "values": {"volume_Å3_per_atom": 17.76, "density_g_per_cm3": 9.89, "formation_energy_eV_per_atom": -1.172, "band_gap_eV": 0.48, "least_direct_gap_eV": 1.53, "magnetic_order": "none"}, "structure": {"cell": {"a": 3.842, "c": 12.03}, "sites": [["Bi", "4e", 0, 0, 0.3545], ["O", "4d", 0, 0.5, 0.25], ["Se", "2a", 0, 0, 0]], "relaxed_in": "LDA", "starting_structure": "a calculated one from the Materials Project", "before_relaxation": {"space_group": "I4/mmm", "cell": {"a": 3.891, "c": 12.249}, "sites": [["Bi", "4e", 0, 0, 0.3527], ["O", "4d", 0, 0.5, 0.25], ["Se", "2a", 0, 0, 0]]}}, "notes_on_the_results": {"notes": ["Relaxed Bi₂O₂Se: space group I4/mmm, 5 atoms in the primitive cell, 17.76 Å³ per atom, 9.89 g/cm³", "Neighbours: Bi has 4 O at 2.30 Å and 4 Se at 3.23 Å. O has 4 Bi at 2.30 Å. Se has 8 Bi at 3.23 Å. The shortest Bi–Bi distance is 3.50 Å.", "Formation energy: −1.172 eV per atom, from rhombohedral Bi (space group R-3m), O₂ molecules and trigonal Se (space group P3_121).", "Magnetism: no moments survive from a start with parallel spins.", "Band gap (LDA): 0.48 eV, indirect, from a point near k = (0.52, 0, 0.12) to Γ. The least direct gap is 1.53 eV, at Γ. Spin–orbit coupling, which is left out, may narrow or close this gap. In our tests on 266 insulators with bismuth, pooled over methods from PBE and r²SCAN to hybrids and G₀W₀, it took 0.45 eV off the gap in the median, and up to 1.7. Here k is in the reciprocal axes of the conventional cell."]}, "run_times": {"this_calculation": ["LDA single point (5 atoms, 100 k-points, spin-polarised): 2 s on 4 vCPUs (AMD EPYC).", "LDA relaxation, 2 runs (5 atoms): 7 s (243 k-points, 6 steps) and 16 s (400 k-points, 4 steps) on 4 vCPUs.", "LDA single point with band energies, 3 runs (5 atoms, 243 k-points): from 2 s (bands at 32 k-points) to 5 s (bands at 25 k-points) on 4 vCPUs, summing to 10 s.", "Together these used 2.3 vCPU-minutes."]}}